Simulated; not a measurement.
{"material": "amorphous Si₅₁H₄₉ at 1.882 g/cm³", "family": "covalent amorphous films", "design": {"base": "Si", "second": "H", "second_percent": 49, "third": null, "third_percent": 0, "fourth": null, "fourth_percent": 0, "packing": 93}, "nominal_atomic_percent": {"H": 49.0, "Si": 51.0}, "method": "One cell of this glass, which learned potentials quenched from the melt and DFT then relaxed. One cell's values scatter about the glass's. Springs hindered gas molecules from forming while it was hot, and where there is Si they also hinder any O from bonding to C or H. The density is an input. So fast a quench leaves far more dangling bonds than a real film has, and the composition may really crystallise or unmix. VASP then calculated the cells in r²SCAN+rVV10 at one k-point, without spin. A cell counts as relaxed if no force is over 0.15 eV/Å. A learned potential proposes how the ions follow a strain or a field, and directions in which it slides are pinned. That can leave one cell's modulus a fifth too high. The moduli are Voigt's averages, an upper bound. Neighbours are counted within 0.4 Å of the sum of their covalent radii but not across four-membered rings, and their means are over the atoms other than hydrogen. The mean bond length averages each kind of bond's median, and leaves out bonds to hydrogen. The formation energy is from the elements' crystals and molecules, whose runs had their own cutoff and k-meshes, with no correction. The electrons' responses are plain r²SCAN's. The spectrum is of independent electrons on a finer mesh, with the empty bands raised by HSE06's shift. The index is at 633 nm, from ε∞ in a finite field, with that spectrum's dispersion. A defect's absorption can pull a cell's index below √ε∞.", "check_against_measurements": {"summary": "Against measurements on deposited films, at their measured densities, this method's mean error, and its root-mean-square error in a change, were: Young's modulus 15% high and 31% (9 cases, and 4 with no value); index 31% high and 76% (10 cases, and 7 with no value); dielectric constant κ 4% low and 23% (13 cases, and 1 with no value). Over amorphous materials of all sorts, they were 1% high and 2% for 50 bond lengths, and 1% high and 13% for 53 coordination numbers. The index did no better than predicting no change. No formation energy or thermal conductivity was compared.", "properties": {"Young's modulus": {"bar": "missed, with an error in a change of 31%, against a bar of 22% and 143% for predicting no change", "least_change_taken_as_resolved": "37%"}, "dielectric constant κ": {"bar": "missed, with an error in a change of 23%, against a bar of 15% and 40% for predicting no change", "least_change_taken_as_resolved": "27%"}, "mean bond length": {"bar": "missed, with an error in a change of 2.7% among films, against a bar of 2% and 22% for predicting no change", "least_change_taken_as_resolved": "4%"}, "mean coordination number": {"bar": "missed, with an error in a change of 13% (15% among films), against a bar of 10% and 69% for predicting no change", "least_change_taken_as_resolved": "17%"}}, "failed": {"refractive index": "an error in a change of 76%, against a bar of 3.5% and 18% for predicting no change"}}, "atoms_in_the_cell": {"H": 74, "Si": 77}, "density_g_per_cm3": 1.882, "youngs_modulus_gpa": 54.727, "mean_coordination": 4.013, "mean_bond_length_angstrom": 2.319, "formation_energy_ev_per_atom": 0.166, "pressure_gpa": 3.759, "static_dielectric_constant": 9.408, "refractive_index": 3.006, "bulk_modulus_gpa": 41.67, "shear_modulus_gpa": 21.359, "electronic_dielectric_constant": 7.732, "hse06_gap_between_levels_at_gamma_ev": 1.047, "failures": [], "structure_from_the_learned_potential": {"cubic_cell_side_angstrom": 12.544, "positions_angstrom": {"H": [[10.547, 10.715, 5.885], [3.805, 0.941, 3.796], [3.69, 8.796, 2.144], [8.29, 9.495, 4.028], [5.486, 7.555, 6.495], [8.753, 8.94, 12.515], [3.097, 4.03, 10.856], [11.021, 8.776, 0.862], [7.27, 12.402, 3.213], [2.677, 8.407, 7.495], [8.282, 1.085, 5.148], [10.731, 6.844, 4.025], [7.656, 10.348, 2.166], [2.824, 9.475, 5.182], [2.938, 5.491, 1.861], [8.334, 7.167, 3.656], [7.601, 5.351, 9.148], [5.292, 9.441, 9.869], [7.257, 2.19, 1.076], [0.223, 3.809, 6.355], [3.64, 5.648, 12.079], [1.588, 9.534, 3.744], [8.819, 0.006, 1.373], [11.148, 11.988, 7.84], [12.157, 5.427, 7.864], [5.284, 5.504, 5.218], [9.626, 12.502, 3.614], [6.944, 5.974, 6.956], [10.5, 7.301, 8.627], [9.244, 9.439, 2.204], [7.309, 4.527, 0.308], [1.83, 5.134, 5.099], [7.08, 10.822, 5.016], [10.149, 8.687, 6.7], [4.506, 11.54, 9.551], [6.958, 3.294, 3.067], [0.944, 10.475, 8.559], [2.072, 1.376, 6.157], [10.867, 1.725, 4.251], [11.693, 5.951, 5.961], [1.908, 4.832, 8.198], [7.027, 5.596, 3.094], [6.236, 3.966, 10.696], [11.76, 9.415, 7.37], [7.885, 5.088, 4.977], [3.368, 3.702, 6.294], [3.461, 2.978, 9.027], [4.216, 9.465, 7.806], [11.382, 11.253, 4.07], [9.068, 3.253, 4.093], [11.232, 4.993, 10.035], [11.839, 8.866, 5.019], [5.688, 5.818, 11.71], [3.308, 9.128, 10.352], [5.447, 9.705, 11.462], [1.452, 8.17, 10.22], [1.133, 9.013, 1.527], [2.484, 12.41, 8.616], [0.337, 11.043, 0.152], [0.767, 10.545, 5.95], [8.874, 5.332, 10.602], [6.085, 1.293, 4.406], [6.571, 7.73, 2.208], [1.848, 12.455, 4.306], [9.024, 6.63, 7.118], [3.704, 6.201, 7.702], [4.015, 6.173, 10.075], [8.788, 6.579, 1.835], [1.621, 2.863, 8.977], [5.515, 12.129, 3.549], [9.723, 4.857, 8.158], [1.54, 7.043, 3.704], [12.143, 7.644, 2.483], [12.493, 8.79, 12.091]], "Si": [[6.098, 2.483, 10.768], [9.86, 11.23, 11.983], [2.702, 3.19, 12.026], [0.433, 3.78, 12.396], [8.213, 10.005, 9.763], [7.794, 11.907, 11.018], [11.108, 5.558, 4.662], [9.178, 4.389, 5.164], [7.913, 8.324, 11.44], [11.703, 1.182, 5.35], [11.589, 3.63, 10.524], [10.514, 10.011, 10.073], [9.825, 2.446, 11.455], [2.31, 6.519, 4.86], [4.603, 3.195, 5.619], [11.157, 0.606, 12.017], [8.844, 8.02, 6.662], [2.945, 9.698, 11.671], [10.587, 12.069, 6.469], [4.663, 6.507, 8.785], [10.316, 9.981, 1.354], [4.723, 1.04, 4.954], [0.342, 0.529, 10.438], [9.823, 5.965, 0.963], [11.842, 2.806, 6.959], [3.785, 8.282, 0.745], [7.881, 8.201, 4.598], [5.259, 8.745, 8.575], [5.917, 5.064, 0.415], [0.019, 4.516, 3.142], [5.908, 8.762, 12.523], [5.908, 1.758, 0.427], [0.687, 6.08, 12.384], [3.999, 3.873, 3.399], [8.151, 2.096, 7.913], [1.801, 1.195, 1.557], [3.966, 12.468, 8.528], [7.328, 9.36, 7.77], [6.318, 10.379, 1.562], [2.808, 6.259, 0.587], [10.903, 7.708, 10.003], [1.643, 7.629, 6.789], [9.719, 3.654, 7.288], [9.356, 6.543, 11.305], [9.553, 3.658, 0.915], [0.098, 9.243, 6.204], [0.935, 5.946, 8.25], [2.914, 11.712, 1.852], [2.274, 0.969, 11.751], [8.533, 0.444, 2.766], [6.492, 5.271, 8.178], [4.528, 6.234, 4.145], [11.767, 11.242, 2.647], [8.458, 0.391, 6.458], [12.003, 6.37, 1.737], [6.094, 3.126, 7.428], [0.695, 9.999, 11.682], [4.217, 9.972, 5.103], [0.23, 2.354, 9.019], [5.593, 8.133, 5.131], [0.544, 6.997, 10.264], [6.006, 6.355, 2.321], [8.217, 2.719, 2.537], [6.933, 11.229, 6.439], [6.023, 12.052, 0.009], [8.11, 1.537, 10.168], [1.868, 2.94, 3.268], [4.661, 2.113, 8.964], [1.39, 1.22, 4.842], [4.711, 10.972, 3.089], [4.702, 11.809, 6.438], [0.062, 10.924, 9.67], [4.438, 3.379, 1.125], [11.618, 3.033, 1.69], [12.07, 0.765, 1.606], [1.265, 10.169, 2.447], [3.741, 11.774, 12.184]]}}, "structure_relaxed_by_dft": {"cubic_cell_side_angstrom": 12.544, "positions_angstrom": {"H": [[10.531, 10.715, 5.833], [3.797, 0.886, 3.875], [3.696, 8.862, 1.999], [8.432, 9.693, 4.081], [5.778, 7.57, 6.442], [8.78, 8.958, 12.542], [3.105, 4.051, 10.819], [11.02, 8.772, 0.862], [7.395, 12.243, 3.36], [2.678, 8.394, 7.465], [8.236, 0.992, 5.189], [10.669, 6.781, 3.972], [7.653, 10.314, 2.146], [2.873, 9.39, 5.18], [3.045, 5.548, 1.817], [8.492, 7.35, 3.637], [7.352, 5.42, 9.36], [5.362, 8.367, 10.123], [7.228, 2.271, 0.882], [0.17, 3.847, 6.384], [3.623, 5.663, 11.968], [1.616, 9.503, 3.761], [8.781, 12.489, 1.367], [11.097, 11.94, 7.866], [12.073, 5.493, 7.867], [5.287, 5.52, 5.178], [9.738, 0.273, 3.54], [7.114, 5.911, 7.025], [10.492, 7.304, 8.655], [9.218, 9.477, 2.188], [7.283, 4.503, 0.241], [1.877, 5.178, 5.047], [7.024, 10.814, 5.084], [10.034, 8.906, 6.955], [4.968, 11.567, 9.568], [6.898, 3.351, 2.985], [0.918, 10.465, 8.549], [2.103, 1.351, 6.204], [10.911, 1.754, 4.294], [11.668, 5.987, 5.944], [1.825, 4.828, 8.164], [7.098, 5.688, 3.012], [6.173, 3.978, 10.718], [11.75, 9.42, 7.396], [7.867, 5.109, 4.985], [3.376, 3.669, 6.337], [3.443, 2.926, 9.015], [4.179, 9.541, 8.361], [11.369, 11.312, 4.086], [9.033, 3.152, 4.223], [11.272, 5.023, 10.072], [11.75, 8.834, 5.044], [5.675, 5.827, 11.656], [3.295, 9.334, 10.224], [5.533, 9.901, 11.352], [1.482, 8.175, 10.236], [1.161, 9.034, 1.504], [2.68, 12.138, 9.015], [0.328, 11.089, 0.159], [0.711, 10.54, 5.903], [8.86, 5.328, 10.616], [6.116, 1.201, 4.465], [6.607, 7.792, 2.057], [1.814, 12.403, 4.355], [9.074, 6.713, 7.091], [3.729, 5.998, 7.128], [3.661, 5.94, 9.563], [8.821, 6.6, 1.868], [1.64, 2.881, 8.965], [5.576, 12.107, 3.55], [9.636, 4.886, 8.182], [1.54, 7.082, 3.658], [12.141, 7.645, 2.519], [0.002, 8.806, 12.113]], "Si": [[6.073, 2.496, 10.766], [9.881, 11.24, 11.992], [2.698, 3.218, 11.993], [0.436, 3.782, 12.436], [8.194, 10.027, 9.753], [7.807, 11.914, 11.043], [11.073, 5.526, 4.665], [9.133, 4.347, 5.146], [7.939, 8.366, 11.452], [11.706, 1.181, 5.409], [11.623, 3.652, 10.539], [10.495, 10.005, 10.083], [9.838, 2.479, 11.451], [2.356, 6.572, 4.796], [4.594, 3.217, 5.594], [11.164, 0.624, 12.01], [8.814, 8.119, 6.708], [2.944, 9.802, 11.582], [10.566, 12.044, 6.481], [4.472, 6.318, 8.369], [10.329, 9.985, 1.365], [4.735, 1.047, 5.016], [0.348, 0.53, 10.432], [9.844, 5.979, 0.987], [11.805, 2.83, 6.996], [3.8, 8.342, 0.604], [7.984, 8.373, 4.576], [5.177, 8.48, 8.652], [5.916, 5.103, 0.384], [0.003, 4.48, 3.167], [5.902, 8.88, 12.387], [5.771, 1.753, 0.408], [0.709, 6.098, 12.406], [3.939, 3.968, 3.404], [8.138, 2.076, 7.919], [1.791, 1.199, 1.595], [4.106, 12.375, 8.657], [7.182, 9.304, 7.849], [6.299, 10.343, 1.578], [2.863, 6.293, 0.523], [10.901, 7.705, 10.034], [1.626, 7.636, 6.746], [9.674, 3.68, 7.306], [9.343, 6.544, 11.322], [9.559, 3.666, 0.921], [0.052, 9.236, 6.2], [0.882, 5.971, 8.226], [2.928, 11.724, 1.9], [2.269, 1.004, 11.771], [8.51, 0.434, 2.75], [6.477, 5.232, 8.18], [4.579, 6.314, 4.096], [11.782, 11.234, 2.67], [8.424, 0.322, 6.51], [12.038, 6.364, 1.77], [6.093, 3.092, 7.424], [0.686, 10.049, 11.687], [4.25, 9.936, 5.148], [0.249, 2.37, 9.031], [5.701, 8.161, 5.079], [0.556, 7.009, 10.271], [6.029, 6.426, 2.269], [7.992, 2.643, 2.278], [6.849, 11.191, 6.513], [6.042, 12.055, 0.053], [8.107, 1.554, 10.187], [1.857, 2.912, 3.303], [4.66, 2.079, 8.969], [1.399, 1.189, 4.893], [4.726, 10.97, 3.132], [4.63, 11.804, 6.481], [0.034, 10.925, 9.653], [4.393, 3.431, 1.145], [11.596, 2.992, 1.723], [12.073, 0.74, 1.601], [1.282, 10.158, 2.472], [3.745, 11.825, 12.234]]}}, "run_times": ["melt and quenches on learned NEPs in LAMMPS, and an anneal on PET-MAD-S 1.6, 6 runs (151 atoms): 7,262 to 8,896 s each on 4 vCPUs (AMD EPYC).", "r²SCAN+rVV10 relaxation in VASP, 6 runs (151 atoms): 440 to 1,036 s each on 16 vCPUs (AMD EPYC, Intel Xeon).", "r²SCAN response to a field in VASP, with no result: 1,629 s on 16 vCPUs (Intel Xeon).", "r²SCAN+rVV10 elastic constants in VASP, 6 runs (151 atoms): 670 to 1,041 s each on 16 vCPUs (AMD EPYC, Intel Xeon).", "HSE06 levels in VASP, 4 runs (151 atoms): 60 to 95 s each on 16 vCPUs (AMD EPYC, Intel Xeon).", "r²SCAN optical spectrum in VASP, 4 runs (151 atoms): 255 to 306 s each on 16 vCPUs (AMD EPYC, Intel Xeon).", "r²SCAN response to a field in VASP, 3 runs (151 atoms): 581 to 964 s each on 16 vCPUs (AMD EPYC, Intel Xeon).", "r²SCAN+rVV10 force constants in VASP, 3 runs (151 atoms): 457 to 588 s each on 16 vCPUs (AMD EPYC, Intel Xeon)."]}